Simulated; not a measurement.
{"material": "amorphous Ti₀.₈Nb₀.₂O₂.₁ on SiGe₃", "family": "amorphous insulators on silicon, germanium and other cubic channels", "design": {"channel": "SiGe3", "host": "Ti", "guest": "Nb", "share": 0.2, "nitrogen": 0}, "what": "one periodic stack of amorphous Ti₀.₈Nb₀.₂O₂.₁ and SiGe₃(001), with two interfaces", "formula": "Nb8Ti32Ge64O100Si24", "method": "A stack is periodic, with two abrupt interfaces on SiGe₃(001), and has no native oxide, interlayer, hydrogen or fixed charge. The insulator has just enough extra anions to take the electrons of the faces' cut bonds. The channel is an unstrained, ordered cell of eight atoms, and not a random alloy. The insulator was melted and quenched between the faces by the learned potential PET-MAD, with every mass set to 25 u, under restraints that keep the channel whole, its back bonds free of anions, the anions apart and the film unpolarised. Then r²SCAN relaxed it for up to about eight steps at one k-point, with the channel's inner planes held, and lined up the two sides by the potentials at their atoms. The insulator's edges are medians over 6 cells of the glass alone, which PET-MAD quenched and r²SCAN relaxed. They are from PBE0 with 1/ε∞ of exact exchange, in one snapshot of PET-MAD's zero-point and 300 K vibrations. The channel's edges are HSE06's at r²SCAN's lattice, with the valence edge raised as spin–orbit coupling raises r²SCAN's. The code is our DFT code, but for the channel's lattice and spin–orbit shift and the glass's ε∞, which are VASP's.", "check_against_measurements": {"summary": "This method failed its check, against internal photoemission from one group on 12 channels and photoemission from seven groups on silicon. Between channels, a change in the insulator's conduction edge over the channel's valence edge was 0.68 eV off (root mean square), where 0.5 was allowed and predicting no change gives 0.70. A change of insulator was 0.69 eV off for electrons, against 0.64, and 0.87 for holes, against 0.92. Without silica, both were about twice as far off as predicting no change. Against internal photoemission, the conduction edges of insulators other than silica lay 0.5 eV too low on silicon, on average, and 0.5 eV too high on germanium. Barriers for holes were 0.7 eV too high on average, and Al₂O₃'s and HfO₂'s on silicon 0.9 to 2.3 eV too high. Nine of the alloy channels weren't compared, SiGe among them. The channel's gap, which the barrier for electrons subtracts, is unchecked, as are the density, the permittivity and the bonds.", "properties": {}}, "caveats": ["The potential feels no long-range field, and it sets where the ions near the interface end up, and so the interface's dipole. Melting eight pairs again in r²SCAN moved their mean barriers by up to 0.7 eV, and the standard errors leave that out.", "A stack has a gap if r²SCAN gives it over 0.3 eV at its one k-point. The others are averaged in, and the mean is unsound if they are the majority.", "By our own rule, a cell is partly crystallised if its cations' strongest Bragg peak is over half a perfect crystal's. Glassy ones have 0.15 to 0.4 of it, and some lie between.", "The hybrid's gaps of these glasses can miss those of real films by about 2 eV either way. Silica's is 9.9 eV against a measured 8.9 (Afanas'ev and Stesmans, 2000)."], "this_stack": {"electron_barrier_ev": 0.817, "hole_barrier_ev": 3.035, "r2scan_gap_at_one_k_point_ev": 1.181}, "mean_of_all_stacks": {"electron_barrier_ev": 0.629, "hole_barrier_ev": 3.224, "percent_with_a_gap": 100.0}, "partly_crystallised": false, "strongest_bragg_peak_of_the_cations": 0.22, "mean_atom_of_the_channel_faces": {"bonds_to_insulator_anions": 2.062, "bonds_to_insulator_cations": 0.062, "bonds_along_the_face": 0.0, "share_with_under_four_bonds": 0.0}, "largest_force_left_ev_angstrom": 0.131, "quench_ps": 14.1, "structure_from_learned_potential": {"lattice_angstrom": [[11.229, 0.0, 0.0], [0.0, 11.229, 0.0], [0.0, 0.0, 32.825]], "sites_fractional": [["Ge", 0.0146, 0.0231, 0.4237], ["Ge", 0.2123, 0.2451, 0.4232], ["Ge", 0.0232, 0.5381, 0.4254], ["Ge", 0.2377, 0.7448, 0.427], ["Ge", 0.5161, 0.0378, 0.4292], ["Ge", 0.7252, 0.2531, 0.4282], ["Ge", 0.5147, 0.5122, 0.417], ["Ge", 0.7222, 0.7308, 0.4302], ["Ge", 0.3691, 0.1335, 0.3852], ["Ge", 0.3668, 0.6296, 0.3822], ["Ge", 0.8651, 0.1319, 0.3861], ["Ge", 0.8715, 0.6372, 0.385], ["Si", 0.1155, 0.3879, 0.3814], ["Si", 0.1291, 0.883, 0.3837], ["Si", 0.6301, 0.378, 0.3784], ["Si", 0.6228, 0.8842, 0.3889], ["Si", 0.2527, 0.0021, 0.3426], ["Si", 0.2488, 0.4997, 0.3413], ["Si", 0.7477, 0.9991, 0.3444], ["Si", 0.7564, 0.5044, 0.3416], ["Ge", 0.9954, 0.2524, 0.3424], ["Ge", 0.0028, 0.7571, 0.3426], ["Ge", 0.4993, 0.2517, 0.3413], ["Ge", 0.5024, 0.7571, 0.3438], ["Ge", 0.1264, 0.1236, 0.2993], ["Ge", 0.3736, 0.3764, 0.2993], ["Ge", 0.1264, 0.6236, 0.2993], ["Ge", 0.3736, 0.8764, 0.2993], ["Ge", 0.6264, 0.1236, 0.2993], ["Ge", 0.8736, 0.3764, 0.2993], ["Ge", 0.6264, 0.6236, 0.2993], ["Ge", 0.8736, 0.8764, 0.2993], ["Ge", 0.0014, 0.9986, 0.2556], ["Ge", 0.2486, 0.2514, 0.2556], ["Ge", 0.0014, 0.4986, 0.2556], ["Ge", 0.2486, 0.7514, 0.2556], ["Ge", 0.5014, 0.9986, 0.2556], ["Ge", 0.7486, 0.2514, 0.2556], ["Ge", 0.5014, 0.4986, 0.2556], ["Ge", 0.7486, 0.7514, 0.2556], ["Ge", 0.3736, 0.1236, 0.2129], ["Ge", 0.3736, 0.6236, 0.2129], ["Ge", 0.8736, 0.1236, 0.2129], ["Ge", 0.8736, 0.6236, 0.2129], ["Si", 0.1264, 0.3764, 0.2129], ["Si", 0.1264, 0.8764, 0.2129], ["Si", 0.6264, 0.3764, 0.2129], ["Si", 0.6264, 0.8764, 0.2129], ["Si", 0.2486, 0.9986, 0.171], ["Si", 0.2486, 0.4986, 0.171], ["Si", 0.7486, 0.9986, 0.171], ["Si", 0.7486, 0.4986, 0.171], ["Ge", 0.0014, 0.2514, 0.171], ["Ge", 0.0014, 0.7514, 0.171], ["Ge", 0.5014, 0.2514, 0.171], ["Ge", 0.5014, 0.7514, 0.171], ["Ge", 0.1264, 0.1236, 0.1283], ["Ge", 0.3736, 0.3764, 0.1283], ["Ge", 0.1264, 0.6236, 0.1283], ["Ge", 0.3736, 0.8764, 0.1283], ["Ge", 0.6264, 0.1236, 0.1283], ["Ge", 0.8736, 0.3764, 0.1283], ["Ge", 0.6264, 0.6236, 0.1283], ["Ge", 0.8736, 0.8764, 0.1283], ["Ge", 0.0027, 1.0, 0.0816], ["Ge", 0.2476, 0.251, 0.0822], ["Ge", 0.0023, 0.4977, 0.0852], ["Ge", 0.2526, 0.7465, 0.0843], ["Ge", 0.4988, 0.9983, 0.084], ["Ge", 0.7564, 0.2443, 0.0848], ["Ge", 0.5048, 0.4934, 0.0832], ["Ge", 0.7479, 0.753, 0.084], ["Ge", 0.3667, 0.1139, 0.0393], ["Ge", 0.3751, 0.6149, 0.0407], ["Ge", 0.8758, 0.1244, 0.0367], ["Ge", 0.8741, 0.6247, 0.0438], ["Si", 0.134, 0.3886, 0.0414], ["Si", 0.1334, 0.8732, 0.0416], ["Si", 0.6349, 0.3667, 0.0431], ["Si", 0.6273, 0.8784, 0.0414], ["Si", 0.2736, 0.9612, 0.9965], ["Si", 0.2399, 0.5371, 0.9898], ["Si", 0.7307, 0.0112, 0.9977], ["Si", 0.7669, 0.4847, 0.0041], ["Ge", 0.9885, 0.2846, 0.9971], ["Ge", 0.0185, 0.7332, 0.0009], ["Ge", 0.5259, 0.2186, 0.0025], ["Ge", 0.4918, 0.7578, 0.9987], ["O", 0.2154, 0.994, 0.9533], ["O", 0.2744, 0.7877, 0.9093], ["Nb", 0.3579, 0.3963, 0.5011], ["Ti", 0.2127, 0.4657, 0.9139], ["O", 0.0704, 0.2557, 0.7045], ["Ti", 0.8794, 0.0852, 0.7741], ["Ti", 0.0964, 0.7331, 0.5722], ["O", 0.437, 0.0577, 0.8032], ["O", 0.0418, 0.0673, 0.7543], ["O", 0.8881, 0.9433, 0.8051], ["O", 0.1777, 0.9585, 0.506], ["Ti", 0.1096, 0.1843, 0.6561], ["O", 0.9249, 0.4662, 0.8207], ["Nb", 0.0262, 0.9421, 0.5214], ["O", 0.334, 0.5371, 0.5273], ["Ti", 0.4259, 0.8689, 0.7246], ["Nb", 0.2245, 0.9406, 0.8954], ["Ti", 0.348, 0.9221, 0.5078], ["O", 0.6389, 0.9211, 0.8309], ["O", 0.0043, 0.2168, 0.6165], ["O", 0.0607, 0.4417, 0.8996], ["O", 0.251, 0.1849, 0.6298], ["O", 0.3637, 0.9807, 0.8708], ["O", 0.8618, 0.9179, 0.6283], ["O", 0.2607, 0.1754, 0.7518], ["O", 0.9781, 0.0952, 0.5408], ["O", 0.9333, 0.7456, 0.8668], ["O", 0.1113, 0.1374, 0.4421], ["Ti", 0.9967, 0.8334, 0.8224], ["O", 0.472, 0.7459, 0.6899], ["Ti", 0.667, 0.6011, 0.9172], ["Ti", 0.1148, 0.9417, 0.7274], ["Ti", 0.0312, 0.2332, 0.5623], ["O", 0.7075, 0.3706, 0.8069], ["O", 0.9341, 0.3446, 0.5407], ["O", 0.1899, 0.2625, 0.5541], ["O", 0.6493, 0.5687, 0.6576], ["O", 0.0876, 0.8332, 0.7687], ["Ti", 0.0428, 0.4287, 0.7112], ["Ti", 0.3998, 0.1936, 0.7792], ["O", 0.3399, 0.0456, 0.5547], ["O", 0.6564, 0.5281, 0.7392], ["O", 0.2738, 0.9131, 0.7172], ["O", 0.5318, 0.5505, 0.8918], ["O", 0.3845, 0.8727, 0.9889], ["O", 0.8298, 0.6895, 0.7165], ["O", 0.9467, 0.6872, 0.7939], ["Ti", 0.034, 0.5709, 0.6362], ["O", 0.6513, 0.1975, 0.6704], ["O", 0.7648, 0.0729, 0.7371], ["O", 0.5303, 0.2232, 0.7471], ["O", 0.1351, 0.6347, 0.4446], ["O", 0.7884, 0.9295, 0.9631], ["Ti", 0.6189, 0.1216, 0.7172], ["O", 0.3078, 0.5866, 0.9474], ["O", 0.9195, 0.2803, 0.8712], ["O", 0.2429, 0.7356, 0.5541], ["O", 0.9778, 0.7799, 0.9515], ["Nb", 0.4757, 0.9022, 0.8291], ["Ti", 0.7488, 0.0241, 0.8547], ["O", 0.5506, 0.6488, 0.5235], ["O", 0.7642, 0.3333, 0.4725], ["O", 0.5169, 0.7139, 0.9465], ["O", 0.1149, 0.2394, 0.8233], ["O", 0.9301, 0.2506, 0.7732], ["O", 0.3111, 0.5471, 0.8728], ["O", 0.7926, 0.1464, 0.8203], ["Ti", 0.7459, 0.5265, 0.602], ["O", 0.6381, 0.1137, 0.9808], ["O", 0.4206, 0.2852, 0.535], ["O", 0.6952, 0.0946, 0.592], ["O", 0.0923, 0.0246, 0.6679], ["O", 0.6917, 0.3756, 0.6009], ["Ti", 0.402, 0.6815, 0.551], ["Ti", 0.6005, 0.2322, 0.9138], ["O", 0.0048, 0.8471, 0.6993], ["O", 0.4334, 0.6602, 0.606], ["O", 0.1225, 0.8944, 0.8519], ["Ti", 0.4011, 0.6761, 0.9062], ["O", 0.8657, 0.9676, 0.8869], ["O", 0.88, 0.4374, 0.7126], ["O", 0.4455, 0.8284, 0.7782], ["O", 0.7832, 0.5468, 0.5422], ["O", 0.1011, 0.4379, 0.6572], ["O", 0.7226, 0.6234, 0.8223], ["Nb", 0.5539, 0.7053, 0.6415], ["O", 0.7383, 0.3103, 0.924], ["O", 0.488, 0.5136, 0.8098], ["O", 0.3623, 0.3182, 0.8128], ["O", 0.7595, 0.7438, 0.4814], ["O", 0.8141, 0.5229, 0.8954], ["O", 0.2373, 0.3294, 0.4684], ["O", 0.0613, 0.5713, 0.583], ["Ti", 0.9813, 0.7169, 0.7371], ["O", 0.671, 0.6683, 0.5923], ["O", 0.4881, 0.2657, 0.9529], ["Ti", 0.8576, 0.3197, 0.8175], ["O", 0.469, 0.4292, 0.4607], ["O", 0.1163, 0.6129, 0.9892], ["Ti", 0.0155, 0.8971, 0.6391], ["O", 0.876, 0.4077, 0.9815], ["Nb", 0.3337, 0.1881, 0.5783], ["O", 0.8699, 0.5487, 0.6379], ["O", 0.6213, 0.6108, 0.4361], ["Ti", 0.8558, 0.8387, 0.9207], ["O", 0.132, 0.1028, 0.892], ["Nb", 0.1002, 0.2538, 0.8785], ["Ti", 0.8834, 0.376, 0.918], ["O", 0.2173, 0.4063, 0.9678], ["Ti", 0.8511, 0.4315, 0.506], ["O", 0.9996, 0.263, 0.9433], ["Ti", 0.6345, 0.2266, 0.6165], ["O", 0.124, 0.3993, 0.7583], ["O", 0.2601, 0.3291, 0.8876], ["O", 0.4564, 0.766, 0.8614], ["O", 0.6876, 0.5491, 0.9696], ["O", 0.479, 0.22, 0.6073], ["Ti", 0.6961, 0.7025, 0.5321], ["O", 0.4428, 0.0104, 0.4753], ["O", 0.056, 0.6029, 0.7089], ["O", 0.0712, 0.9096, 0.5854], ["O", 0.7269, 0.7471, 0.9088], ["O", 0.6443, 0.0934, 0.8891], ["O", 0.9551, 0.9558, 0.468], ["Ti", 0.1142, 0.2391, 0.7642], ["Nb", 0.4196, 0.425, 0.8517], ["Ti", 0.7694, 0.5506, 0.7006], ["O", 0.7265, 0.8596, 0.5527], ["O", 0.621, 0.1461, 0.4455], ["O", 0.5225, 0.9917, 0.7116], ["Ti", 0.8709, 0.6063, 0.8417], ["O", 0.4421, 0.8367, 0.54], ["O", 0.3172, 0.803, 0.4678], ["O", 0.9987, 0.7759, 0.5292], ["O", 0.9565, 0.4927, 0.4712], ["O", 0.6059, 0.8612, 0.6316], ["Ti", 0.6422, 0.511, 0.7931], ["O", 0.5295, 0.3162, 0.8732], ["O", 0.0716, 0.7372, 0.6328], ["Ti", 0.7214, 0.9361, 0.5999]]}, "structure_after_r2scan": {"lattice_angstrom": [[11.229, 0.0, 0.0], [0.0, 11.229, 0.0], [0.0, 0.0, 32.825]], "sites_fractional": [["Ge", 0.0185, 0.0223, 0.4231], ["Ge", 0.2136, 0.2417, 0.4235], ["Ge", 0.0255, 0.5315, 0.4253], ["Ge", 0.2362, 0.7394, 0.4272], ["Ge", 0.5146, 0.0346, 0.4285], ["Ge", 0.7236, 0.2452, 0.4273], ["Ge", 0.5203, 0.5083, 0.4179], ["Ge", 0.7253, 0.7262, 0.4289], ["Ge", 0.3698, 0.132, 0.3853], ["Ge", 0.3681, 0.6239, 0.3839], ["Ge", 0.8668, 0.1284, 0.3861], ["Ge", 0.8734, 0.631, 0.3852], ["Si", 0.1188, 0.3841, 0.3818], ["Si", 0.1315, 0.8809, 0.3843], ["Si", 0.6314, 0.375, 0.3787], ["Si", 0.6232, 0.8811, 0.3897], ["Si", 0.2526, 0.0013, 0.3422], ["Si", 0.249, 0.4986, 0.3411], ["Si", 0.7467, 0.9974, 0.344], ["Si", 0.7557, 0.5024, 0.3412], ["Ge", 0.9957, 0.2521, 0.3422], ["Ge", 0.0029, 0.7557, 0.3426], ["Ge", 0.4989, 0.2513, 0.3409], ["Ge", 0.5017, 0.7545, 0.344], ["Ge", 0.1264, 0.1236, 0.2993], ["Ge", 0.3736, 0.3764, 0.2993], ["Ge", 0.1264, 0.6236, 0.2993], ["Ge", 0.3736, 0.8764, 0.2993], ["Ge", 0.6264, 0.1236, 0.2993], ["Ge", 0.8736, 0.3764, 0.2993], ["Ge", 0.6264, 0.6236, 0.2993], ["Ge", 0.8736, 0.8764, 0.2993], ["Ge", 0.0014, 0.9986, 0.2556], ["Ge", 0.2486, 0.2514, 0.2556], ["Ge", 0.0014, 0.4986, 0.2556], ["Ge", 0.2486, 0.7514, 0.2556], ["Ge", 0.5014, 0.9986, 0.2556], ["Ge", 0.7486, 0.2514, 0.2556], ["Ge", 0.5014, 0.4986, 0.2556], ["Ge", 0.7486, 0.7514, 0.2556], ["Ge", 0.3736, 0.1236, 0.2129], ["Ge", 0.3736, 0.6236, 0.2129], ["Ge", 0.8736, 0.1236, 0.2129], ["Ge", 0.8736, 0.6236, 0.2129], ["Si", 0.1264, 0.3764, 0.2129], ["Si", 0.1264, 0.8764, 0.2129], ["Si", 0.6264, 0.3764, 0.2129], ["Si", 0.6264, 0.8764, 0.2129], ["Si", 0.2486, 0.9986, 0.171], ["Si", 0.2486, 0.4986, 0.171], ["Si", 0.7486, 0.9986, 0.171], ["Si", 0.7486, 0.4986, 0.171], ["Ge", 0.0014, 0.2514, 0.171], ["Ge", 0.0014, 0.7514, 0.171], ["Ge", 0.5014, 0.2514, 0.171], ["Ge", 0.5014, 0.7514, 0.171], ["Ge", 0.1264, 0.1236, 0.1283], ["Ge", 0.3736, 0.3764, 0.1283], ["Ge", 0.1264, 0.6236, 0.1283], ["Ge", 0.3736, 0.8764, 0.1283], ["Ge", 0.6264, 0.1236, 0.1283], ["Ge", 0.8736, 0.3764, 0.1283], ["Ge", 0.6264, 0.6236, 0.1283], ["Ge", 0.8736, 0.8764, 0.1283], ["Ge", 0.0035, 0.9987, 0.0827], ["Ge", 0.2469, 0.2515, 0.0834], ["Ge", 0.0011, 0.498, 0.0857], ["Ge", 0.2544, 0.7444, 0.0844], ["Ge", 0.4982, 0.9981, 0.0842], ["Ge", 0.7573, 0.2434, 0.0854], ["Ge", 0.5044, 0.494, 0.0839], ["Ge", 0.7487, 0.7526, 0.0849], ["Ge", 0.3661, 0.1172, 0.0397], ["Ge", 0.3752, 0.6121, 0.0398], ["Ge", 0.8784, 0.1237, 0.0375], ["Ge", 0.8743, 0.6262, 0.0435], ["Si", 0.1364, 0.3917, 0.0425], ["Si", 0.1334, 0.8723, 0.0423], ["Si", 0.6354, 0.3673, 0.0442], ["Si", 0.6286, 0.8773, 0.0425], ["Si", 0.2748, 0.9619, 0.9987], ["Si", 0.2364, 0.5258, 0.9922], ["Si", 0.7317, 0.0113, 0.0004], ["Si", 0.7682, 0.4829, 0.0052], ["Ge", 0.9913, 0.2853, 0.9999], ["Ge", 0.0236, 0.7307, 0.0017], ["Ge", 0.528, 0.2197, 0.0045], ["Ge", 0.4915, 0.7585, 0.0014], ["O", 0.2207, 0.9918, 0.9545], ["O", 0.2757, 0.7806, 0.9122], ["Nb", 0.3658, 0.3984, 0.4997], ["Ti", 0.2125, 0.4571, 0.9145], ["O", 0.0842, 0.2487, 0.7037], ["Ti", 0.8766, 0.0769, 0.7741], ["Ti", 0.1093, 0.7238, 0.5704], ["O", 0.4491, 0.0535, 0.8061], ["O", 0.0366, 0.0568, 0.752], ["O", 0.8889, 0.9361, 0.8053], ["O", 0.1728, 0.9549, 0.5073], ["Ti", 0.1118, 0.17, 0.6562], ["O", 0.9356, 0.4557, 0.8228], ["Nb", 0.0204, 0.9285, 0.5193], ["O", 0.3429, 0.5457, 0.5214], ["Ti", 0.4341, 0.8582, 0.7234], ["Nb", 0.2261, 0.9315, 0.8974], ["Ti", 0.3456, 0.9169, 0.507], ["O", 0.6413, 0.9114, 0.8353], ["O", 0.0009, 0.207, 0.6186], ["O", 0.058, 0.4354, 0.9012], ["O", 0.2545, 0.1792, 0.6313], ["O", 0.3628, 0.97, 0.871], ["O", 0.8715, 0.9073, 0.6308], ["O", 0.2597, 0.1516, 0.7566], ["O", 0.9598, 0.0665, 0.5456], ["O", 0.9323, 0.7372, 0.8682], ["O", 0.1111, 0.137, 0.444], ["Ti", 0.9965, 0.8279, 0.8243], ["O", 0.4867, 0.74, 0.6874], ["Ti", 0.6755, 0.592, 0.9169], ["Ti", 0.1217, 0.9315, 0.7277], ["Ti", 0.019, 0.2076, 0.5635], ["O", 0.7142, 0.3619, 0.809], ["O", 0.9284, 0.325, 0.5416], ["O", 0.175, 0.2282, 0.5546], ["O", 0.6639, 0.5636, 0.6567], ["O", 0.0899, 0.8296, 0.771], ["Ti", 0.0634, 0.4255, 0.712], ["Ti", 0.4013, 0.1835, 0.781], ["O", 0.3394, 0.0336, 0.5557], ["O", 0.6782, 0.5149, 0.7393], ["O", 0.28, 0.8991, 0.7178], ["O", 0.5344, 0.5482, 0.8932], ["O", 0.3864, 0.8746, 0.9924], ["O", 0.8492, 0.6751, 0.7136], ["O", 0.9501, 0.6796, 0.7959], ["Ti", 0.0422, 0.5474, 0.627], ["O", 0.6524, 0.1944, 0.6699], ["O", 0.757, 0.0667, 0.7387], ["O", 0.5263, 0.2183, 0.7466], ["O", 0.1301, 0.6341, 0.4456], ["O", 0.7892, 0.9315, 0.9649], ["Ti", 0.615, 0.118, 0.7166], ["O", 0.3094, 0.5751, 0.9487], ["O", 0.9179, 0.2717, 0.8739], ["O", 0.258, 0.7409, 0.556], ["O", 0.9816, 0.7823, 0.9525], ["Nb", 0.4784, 0.8913, 0.83], ["Ti", 0.7474, 0.0209, 0.857], ["O", 0.5685, 0.6467, 0.5241], ["O", 0.7664, 0.3249, 0.4719], ["O", 0.5108, 0.7138, 0.9489], ["O", 0.1079, 0.226, 0.8242], ["O", 0.93, 0.2413, 0.7727], ["O", 0.3142, 0.5365, 0.8734], ["O", 0.7964, 0.139, 0.8215], ["Ti", 0.7499, 0.5121, 0.5989], ["O", 0.6376, 0.1124, 0.9837], ["O", 0.4049, 0.2933, 0.5402], ["O", 0.7106, 0.0882, 0.5922], ["O", 0.0972, 0.0104, 0.6678], ["O", 0.6805, 0.3669, 0.5993], ["Ti", 0.4171, 0.6831, 0.5475], ["Ti", 0.6024, 0.2324, 0.9159], ["O", 0.0266, 0.8269, 0.699], ["O", 0.4525, 0.6561, 0.6025], ["O", 0.1216, 0.884, 0.8544], ["Ti", 0.4027, 0.6671, 0.9096], ["O", 0.8667, 0.9613, 0.8874], ["O", 0.9017, 0.4293, 0.7096], ["O", 0.4559, 0.8232, 0.7773], ["O", 0.7912, 0.5348, 0.5405], ["O", 0.1219, 0.4447, 0.6586], ["O", 0.7276, 0.6149, 0.8241], ["Nb", 0.5701, 0.7002, 0.639], ["O", 0.7379, 0.3113, 0.927], ["O", 0.4986, 0.5066, 0.8092], ["O", 0.366, 0.3106, 0.8145], ["O", 0.7733, 0.7363, 0.4798], ["O", 0.8182, 0.5178, 0.8962], ["O", 0.2451, 0.3307, 0.4679], ["O", 0.087, 0.5544, 0.5757], ["Ti", 0.9954, 0.7054, 0.7401], ["O", 0.6925, 0.6637, 0.5917], ["O", 0.4899, 0.2647, 0.9546], ["Ti", 0.8653, 0.3111, 0.8186], ["O", 0.488, 0.418, 0.4625], ["O", 0.1176, 0.6103, 0.988], ["Ti", 0.0244, 0.8787, 0.6392], ["O", 0.8791, 0.4071, 0.9836], ["Nb", 0.3298, 0.1764, 0.5784], ["O", 0.8806, 0.5173, 0.6316], ["O", 0.6196, 0.6123, 0.4381], ["Ti", 0.8553, 0.838, 0.9236], ["O", 0.1278, 0.0922, 0.8934], ["Nb", 0.1, 0.2426, 0.8797], ["Ti", 0.8886, 0.3697, 0.9199], ["O", 0.2154, 0.3977, 0.9671], ["Ti", 0.8573, 0.417, 0.5047], ["O", 0.998, 0.2571, 0.946], ["Ti", 0.635, 0.2144, 0.6156], ["O", 0.1351, 0.3811, 0.7603], ["O", 0.2555, 0.3164, 0.8894], ["O", 0.4535, 0.7584, 0.8619], ["O", 0.6894, 0.545, 0.9699], ["O", 0.4815, 0.1926, 0.6064], ["Ti", 0.716, 0.6962, 0.5308], ["O", 0.4322, 0.0099, 0.4737], ["O", 0.0872, 0.591, 0.7236], ["O", 0.0806, 0.8927, 0.5869], ["O", 0.7283, 0.7422, 0.9129], ["O", 0.648, 0.0914, 0.8922], ["O", 0.9561, 0.9497, 0.4666], ["Ti", 0.114, 0.2237, 0.7647], ["Nb", 0.426, 0.423, 0.8512], ["Ti", 0.7847, 0.5384, 0.6989], ["O", 0.7535, 0.8527, 0.5516], ["O", 0.6188, 0.1415, 0.4466], ["O", 0.5222, 0.9865, 0.7102], ["Ti", 0.8776, 0.5982, 0.8424], ["O", 0.4553, 0.8366, 0.5361], ["O", 0.312, 0.7935, 0.4701], ["O", 0.0058, 0.762, 0.5288], ["O", 0.9672, 0.4768, 0.472], ["O", 0.6207, 0.8565, 0.6288], ["Ti", 0.6539, 0.5023, 0.7931], ["O", 0.5324, 0.3152, 0.8748], ["O", 0.0648, 0.7113, 0.6302], ["Ti", 0.7389, 0.93, 0.5985]]}, "definitions": "The barrier for holes is the channel's valence edge less the insulator's, and that for electrons is the insulator's conduction edge less the channel's. By our own rule, the glass's valence edge passes over one filled level for every 20 anions, which in oxides usually puts it 0.2 to 0.7 eV under the highest, and with nitrogen can put it further. Its conduction edge passes over up to as many empty levels that are spread over fewer than ten atoms.", "run_times": ["r²SCAN and HSE06 on the channel's crystal in our DFT code (8 atoms): 227 s on 16 vCPUs (AMD EPYC).", "melt, quench and vibrations of the glass with PET-MAD, 6 runs (93 atoms): 1,350 to 1,424 s each on 4 vCPUs (AMD EPYC).", "r²SCAN relaxation of the glass in our DFT code, 6 runs (93 atoms): 85 to 488 s each on 16 vCPUs (AMD EPYC, Intel Xeon).", "levels of the glass in our DFT code, once with HSE06 and twice with dielectric-dependent PBE0, 6 runs (93 atoms): 209 to 400 s each on 16 vCPUs (AMD EPYC, Intel Xeon).", "melt and quench of the insulator on the channel with PET-MAD, 10 runs (228 atoms): 442 to 1,619 s each on 16 vCPUs (AMD EPYC, Intel Xeon).", "r²SCAN relaxation of the stack in our DFT code, 10 runs (228 atoms): 303 to 795 s each on 16 vCPUs (Intel Xeon)."]}